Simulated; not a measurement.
{"formula": "Ti6NbIn3", "space_group": "P2_1/m", "property": "electric field gradients and quadrupole couplings", "method": {"name": "r²SCAN", "program": "dft", "known_error": "In our tests on 74 crystals, none a known magnet or with a U, 83 quadrupole couplings lay typically 10% from the measured ones, but small ones can be far off, and in four salts with nearly degenerate d orbitals Fe's Mössbauer splittings were mostly 1.6 to 3 times too large."}, "notes": ["The gradients are for atoms at rest. Vzz is the tensor's principal value of largest size. A coupling is the size of eQVzz/h, for the isotope's tabulated quadrupole moment Q (Stone, IAEA, INDC(NDS)-0833, 2021). A site's number counts its element's sites in the structure's order.", "Spin–orbit coupling is left out, which can move the gradients at and beside In. In our tests it moved some heavy elements' by next to nothing, and Bi's in Bi₂Se₃ by over half.", "The gradients are those of the magnetic state, whose order, uneven filling of the orbitals or slight distortion can give a site a gradient or an asymmetry that the structure's symmetry forbids. Where it makes a site's atoms differ, the largest is given. An NQR line leaves out the hyperfine field of that order, which would split it.", "The remaining notes are on the crystal's structure and ground state.", "r²SCAN can give a metal moments that are too large, or that the real one lacks, and can choose the wrong order."], "values": {"sites": {"Ti1": {"Vzz_1e21_V_per_m2": -2.88, "asymmetry": 0.34, "isotope": "49Ti", "quadrupole_coupling_size_MHz": 17.2, "highest_NQR_line_MHz": 3.64}, "Ti2": {"Vzz_1e21_V_per_m2": 2.25, "asymmetry": 0.21, "isotope": "49Ti", "quadrupole_coupling_size_MHz": 13.4, "highest_NQR_line_MHz": 2.86}, "Ti3": {"Vzz_1e21_V_per_m2": 0.73, "asymmetry": 0.46, "isotope": "49Ti", "quadrupole_coupling_size_MHz": 4.34, "highest_NQR_line_MHz": 0.91}, "Ti4": {"Vzz_1e21_V_per_m2": -1.16, "asymmetry": 0.32, "isotope": "49Ti", "quadrupole_coupling_size_MHz": 6.94, "highest_NQR_line_MHz": 1.47}, "Ti5": {"Vzz_1e21_V_per_m2": -1.27, "asymmetry": 0.63, "isotope": "49Ti", "quadrupole_coupling_size_MHz": 7.59, "highest_NQR_line_MHz": 1.56}, "Ti6": {"Vzz_1e21_V_per_m2": -1.23, "asymmetry": 0.74, "isotope": "49Ti", "quadrupole_coupling_size_MHz": 7.34, "highest_NQR_line_MHz": 1.48}, "Nb": {"Vzz_1e21_V_per_m2": 8.14, "asymmetry": 0.13, "isotope": "93Nb", "quadrupole_coupling_size_MHz": 63.0, "highest_NQR_line_MHz": 10.5}, "In1": {"Vzz_1e21_V_per_m2": -6.18, "asymmetry": 0.16, "Vzz_axis": "at 64° to its shortest bond (to Ti)", "isotope": "115In", "quadrupole_coupling_size_MHz": 115, "highest_NQR_line_MHz": 19.2}, "In2": {"Vzz_1e21_V_per_m2": -8.87, "asymmetry": 0.24, "Vzz_axis": "at 52° to its shortest bond (to Ti)", "isotope": "115In", "quadrupole_coupling_size_MHz": 166, "highest_NQR_line_MHz": 27.5}, "In3": {"Vzz_1e21_V_per_m2": 1.52, "asymmetry": 0.49, "Vzz_axis": "towards a neighbouring Ti", "isotope": "115In", "quadrupole_coupling_size_MHz": 28.4, "highest_NQR_line_MHz": 4.64}}}, "structure": {"cell": {"a": 8.124, "b": 4.726, "c": 10.093, "beta": 106.89}, "sites": [["Ti", "2e", 0.0537, 0.25, 0.3853], ["Ti", "2e", 0.1537, 0.25, 0.6931], ["Ti", "2e", 0.2297, 0.25, 0.9842], ["Ti", "2e", 0.4564, 0.25, 0.5863], ["Ti", "2e", 0.6635, 0.25, 0.1965], ["Ti", "2e", 0.8714, 0.25, 0.8072], ["Nb", "2e", 0.9488, 0.25, 0.1022], ["In", "2e", 0.3446, 0.25, 0.2825], ["In", "2e", 0.5516, 0.25, 0.8946], ["In", "2e", 0.7693, 0.25, 0.4935]], "relaxed_in": "r²SCAN", "starting_structure": "a calculated one from the Alexandria database"}, "ground_state": {"method": "r²SCAN", "program": "dft", "energy_above_hull_meV_per_atom": 22, "magnetic_order": "ferrimagnetic"}, "notes_on_the_results": {"notes": ["By Löwdin's projections, In1's p orbital along the axis of Vzz holds 0.93 electrons, and the two across it 0.85 each on average; In2's p orbital along the axis of Vzz holds 1.01 electrons, and the two across it 0.83 each on average; In3's p orbital along the axis of Vzz holds 0.92 electrons, and the two across it 0.96 each on average. These counts move charge from anions to cations, so they compare only between sites with like neighbours, and to about 0.03 electron. In our tests an imbalance of under 0.2 electron followed the gradient poorly.", "At Ti1, Ti2, Ti3, Ti4, Ti5, Ti6 and Nb, a coarser mesh of k-points may change the gradient by up to a quarter, or by 0.04 × 10²¹ V/m² where it is small."]}, "run_times": {"this_property": ["r²SCAN single point with electric field gradients, 2 runs (20 atoms, spin-polarised): 3.8 min (240 k-points) and 7.6 min (540 k-points) on 16 vCPUs (Intel Xeon).", "r²SCAN single point (20 atoms, 288 k-points, spin-polarised): 7.0 min on 16 vCPUs (Intel Xeon).", "Together these used 4.9 vCPU-hours."]}}